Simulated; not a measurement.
{"formula": "Na3TcCl8", "space_group": "C222", "property": "band gap", "method": {"name": "HSE06, without phonons or spin–orbit coupling", "program": "dft", "known_error": "In our tests HSE06 and r²SCAN disagreed on which magnets are half-metals, as on Co₂MnSi and Co₂FeSi, and we have no test of one spin's gap against measurement."}, "notes": ["HSE06 exaggerates a metal's splitting of the spins, and can make a half-metal of one that really has no such gap, or no moments.", "The calculation keeps the crystal's symmetry, so it could miss a gap that needs orbitals or charges to order, or atoms to pair.", "Spin–orbit coupling, which is left out, can open a gap in a partly filled 4d or 5d shell.", "The remaining notes are on the crystal's structure and ground state.", "Without a U, r²SCAN+rVV10 can turn an insulating oxide or halide with moments into a metal.", "r²SCAN+rVV10 can give a metal moments that are too large, or that the real one lacks, and can choose the wrong order."], "structure": {"cell": {"a": 6.815, "b": 10.859, "c": 8.215}, "sites": [["Na", "2a", 0, 0, 0], ["Na", "4k", 0.25, 0.25, 0.7532], ["Tc", "2d", 0, 0, 0.5], ["Cl", "4g", 0, 0.2493, 0], ["Cl", "4h", 0, 0.2161, 0.5], ["Cl", "8l", 0.2425, -0.0016, 0.7041]], "relaxed_in": "r²SCAN+rVV10", "starting_structure": "a calculated one from the Alexandria database"}, "values": {"band_gap_eV": 0.0, "gap_of_one_spin_eV": 3.3}, "ground_state": {"method": "r²SCAN+rVV10", "program": "dft", "energy_above_hull_meV_per_atom": 108, "band_gap_eV": 0.0, "magnetic_order": "ferromagnetic"}, "notes_on_the_results": {"notes": ["It is a half-metal in HSE06: the minority spin has a gap of 3.30 eV, with the Fermi level about 0.6 eV above the gap's lower edge.", "In r²SCAN+rVV10 it is a half-metal too.", "The remaining notes are on the crystal's structure and ground state.", "The ground state's Fermi level lies about 0.5 eV below a gap of about 1.1 eV, with 1 hole between them for every 12 atoms."]}, "run_times": {"this_property": ["HSE06 single point with band energies (12 atoms, 64 k-points, bands at 4 k-points, spin-polarised): 41 s on 16 vCPUs (AMD EPYC).", "HSE06 single point with band energies (12 atoms, 64 k-points, bands at 4 k-points, spin-polarised): 28 s on 32 vCPUs (AMD EPYC).", "PBEsol+U single point, 6 runs (12 atoms, 16 k-points, spin-polarised): 5 to 7 s each on 4 vCPUs (AMD EPYC), summing to 37 s.", "PBEsol+U search for the lowest filling of the orbitals (12 atoms, 16 k-points, spin-polarised, light settings): 5 s on 4 vCPUs (AMD EPYC).", "Together these used 29 vCPU-minutes."]}}